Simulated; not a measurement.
{"material": "amorphous Ti₆₇Ge₃₃ oxide", "nominal_atomic_percent": {"Ge": 11.0, "O": 66.67, "Ti": 22.33}, "how_its_cells_were_made": "The learned potential PET-MAD-S 1.6 cooled 6 melts of about 100 atoms (starting temperature 2900 to 3300 K) at 63 to 73 K/ps, with its pressure corrected to DFT's, to 45% of their starting temperature, and then to 300 K in a few ps. VASP, in r²SCAN+rVV10 without spin, then relaxed each glass's atoms and volume at 0 K. Springs kept the hot anions from pairing. So fast a quench leaves more disorder than a real glass has, and the composition may really crystallise or unmix.", "cells": 6, "density": {"method": "The volume that VASP's r²SCAN+rVV10 gave after the learned potential's quench.", "known_error": "It was 4% from the measured density (root mean square) in 45 oxide glasses and dense films.", "g_per_cm3": 3.84}, "thermal_conductivity": {"method": "Calculated by the harmonic theory of Allen and Feldman, in r²SCAN+rVV10 without spin, by our plane-wave PAW DFT code. That relaxed each cell's atoms again at its volume, to 0.003 eV/Å, and found its force constants by perturbation theory, at 500 eV and Γ. They were interpolated to 4×4×4 wavevectors, with the long-ranged forces of the Born charges. A mode's diffusivity sums its couplings to the others by the heat flux, and we gave that sum's delta function a Gaussian's standard deviation of 1.2 meV, which is four spacings of the lower half of the modes. The modes have Bose–Einstein statistics, and the structure is frozen at every temperature. Anharmonicity, the long free paths of sound waves, any electrons' heat and a film's interfaces are left out.", "known_error": "It usually reads low, and it failed its check on films. For about 55 bulk oxide glasses at room temperature, it gave a median 0.8 of the measured value, and 0.65 to 1.1 for eight in ten. About a quarter of those were measured as diffusivities, which we multiplied by our own heat capacities. For 19 oxide and nitride films the median was 0.8 too, but that range was 0.5 to 1.6, and it predicted the changes between one laboratory's films no better than assuming none. In–Zn and In–Ga–Zn oxides read 0.45 to 0.75, and no oxide of Hf or Zr could be checked. Other temperatures are nearly unchecked, and the cold values can be much lower still, as Si₃N₄'s was at 100 K.", "numerical_tests": "In tests on three to fourteen oxide cells each, other k-points, a higher cutoff or HSE06 moved the value at 300 K by under 2%. Twice the atoms moved Al₂O₃'s by 2%, and SiO₂'s by −1 ± 8%. VASP's force constants, with our own sum, agreed within 3% in two cells.", "cautions": ["Some of these results are doubtful; see the notes after them."], "at_300_k_w_per_m_k": 0.898, "its_standard_error_over_the_cells": 0.03, "by_cell_at_300_k_w_per_m_k": {"1": 0.921, "2": 0.844, "3": 0.964, "4": 0.793, "5": 0.878, "6": 0.991}, "thermal_diffusivity_at_300_k_mm2_per_s": 0.385, "by_temperature_w_per_m_k": {"100 K": 0.443, "150 K": 0.616, "200 K": 0.74, "250 K": 0.831, "300 K": 0.898, "400 K": 0.987, "500 K": 1.04, "600 K": 1.07}, "notes_on_the_results": {"cautions": ["In cells 1 and 3, some interpolated modes away from Γ are imaginary, and are left out."]}}, "minimum_thermal_conductivity": {"method": "Cahill and Pohl's formula, for comparison, with the speeds of sound from Voigt's averages of VASP's r²SCAN+rVV10 elastic constants. For those a learned potential proposed how the ions follow a strain.", "known_error": "For about 75 oxides and nitrides, the value at 300 K was a median 1.0 times the measured one, and 0.7 to 1.6 for eight in ten. Such cells' Young's moduli average about a fifth under the measured ones, so the speeds are probably a tenth low.", "longitudinal_and_transverse_speeds_km_per_s": [5.2, 2.8], "at_300_k_w_per_m_k": 0.98, "at_high_temperature_w_per_m_k": 1.1}, "thermodynamics": {"method": "Our harmonic sums over the same r²SCAN+rVV10 modes of our DFT code, at constant volume.", "known_error": "They weren't checked against measurements. They leave out anharmonicity, expansion, the glass transition and the configurational entropy.", "heat_capacity_j_per_g_k": {"100 K": 0.233, "150 K": 0.363, "200 K": 0.466, "250 K": 0.546, "300 K": 0.607, "400 K": 0.689, "500 K": 0.737, "600 K": 0.768}, "vibrational_entropy_at_300_k_j_per_k_and_mole_of_atoms": 17.7, "zero_point_energy_mev_per_atom": 76.7}, "vibrations": {"method": "Our sums over the same harmonic r²SCAN+rVV10 modes and Allen–Feldman diffusivities of our DFT code, with the cells pooled. A participation ratio is 1 where all atoms share a mode's energy equally.", "known_error": "They weren't checked against measurements. In four cells of various glasses, VASP's wavenumbers agreed within about 5 cm⁻¹ (root mean square). So small a cell describes the lowest band poorly, and overstates a localised mode's participation ratio.", "columns": ["per cent of the modes", "their mean diffusivity in mm²/s", "per cent of the conductivity at 300 K", "their mean participation ratio at Γ", "per cent of the infrared intensity at Γ, by the Born charges of every cell"], "by_wavenumber_per_cm": {"0 to 100": [6.6, 0.745, 17.6, 0.38, 0.4], "100 to 200": [16.4, 0.477, 27.2, 0.44, 2.6], "200 to 300": [17.6, 0.39, 22.2, 0.46, 9.7], "300 to 400": [13.9, 0.302, 12.2, 0.42, 13.8], "400 to 500": [11.4, 0.242, 6.9, 0.34, 16.6], "500 to 600": [10.8, 0.249, 5.7, 0.32, 17.9], "600 to 700": [7.5, 0.25, 3.2, 0.25, 14.2], "700 to 800": [6.4, 0.274, 2.4, 0.23, 14.7], "800 to 900": [5.8, 0.316, 1.9, 0.21, 6.9], "900 to 1000": [3.5, 0.231, 0.7, 0.11, 3.0], "1000 to 1100": [0.2, 0.083, 0.0, 0.03, 0.2]}}, "dielectric_response": {"method": "Perturbation theory in r²SCAN+rVV10 by our DFT code, on a shifted 2×2×2 mesh, with the ions' part from the harmonic modes at Γ. One soft mode can dominate that part in a cell, so these are medians over every cell.", "known_error": "These weren't themselves checked against measurements. In 356 oxide cells both constants were a median 2% above those of a method in VASP, whose static constant erred by about 25% against measured oxides. That one was 1.6 to 1.8 times too high for five of nine films with much La or Zr, and only 0.4 to 0.6 of the four highest measured constants, those of Nb₂O₅, SrTa₂O₆, LaLuO₃ and a bismuth borate.", "electronic_dielectric_constant": 4.2, "static_dielectric_constant": 15.9, "mean_born_charges_e": {"Ge": 3.94, "O": -2.26, "Ti": 4.8}}, "run_times": ["r²SCAN+rVV10 relaxation, perturbation theory with a field and Allen–Feldman sums in our DFT code, 6 runs (99 to 102 atoms): 483 to 665 s each on 16 vCPUs (AMD EPYC, Intel Xeon)."]}